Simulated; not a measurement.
{"formula": "Sr2Ta2O7", "space_group": "Cmcm", "property": "Raman spectrum", "method": {"name": "harmonic modes at Γ, from force constants, Born charges and Raman tensors by perturbation theory in r²SCAN, with Placzek's formula for a powder's areas at 532 nm and 300 K, off resonance", "program": "The DFT code, with our own scripts for the modes, their symmetries and their areas", "known_error": "In our tests on 40 insulators, half of 110 measured Raman lines were met within 1.4%, and nine in ten within 7%; the line of largest area was the one that is measured strongest in 8 of 10 crystals (whose spectra we took from memory), and no efficiency was set against a measured one."}, "notes": ["Strongest means of largest area. Widths aren't calculated, and a narrow line may stand taller.", "Only a few kinds of bond are examined in naming a mode's motion, so it may also stretch others.", "Wavevectors q are in the reciprocal axes of the conventional cell.", "The values leave out spin–orbit coupling.", "The remaining notes are on the crystal's structure and ground state.", "In a wide-gap oxide of Ti, V, Nb, Ta, Mo or W, the gap in r²SCAN is typically 0 to 15% below the measured edge of absorption, by our tests."], "caution": "Some of these results are doubtful; see the notes after them.", "structure": {"cell": {"a": 3.958, "b": 27.316, "c": 5.702}, "sites": [["Sr", "4c", 0, 0.2865, 0.25], ["Sr", "4c", 0, 0.5533, 0.25], ["Ta", "4c", 0, 0.1597, 0.25], ["Ta", "4c", 0, 0.945, 0.25], ["O", "4a", 0, 0, 0], ["O", "4c", 0, 0.453, 0.25], ["O", "4c", 0, 0.6493, 0.25], ["O", "8f", 0, 0.0992, 0.0079], ["O", "8f", 0, 0.2063, 0.0119]], "relaxed_in": "r²SCAN", "starting_structure": "a calculated one from the Materials Project"}, "values": {"lines_allowed_by_symmetry": 30, "strongest_line_cm-1": 829, "strongest_line_percent_of_area": 30, "strongest_line_efficiency_1e-9_per_cm_per_sr": 280, "total_efficiency_1e-9_per_cm_per_sr": 920, "lines": [{"frequency_cm-1": 58, "symmetry": "B1g", "area_percent_of_strongest": 27, "kinetic_energy_and_motion": "Ta 78%, Sr 16%"}, {"frequency_cm-1": 60, "symmetry": "B3g", "area_percent_of_strongest": 7, "kinetic_energy_and_motion": "Ta 60%, Sr 29%"}, {"frequency_cm-1": 83, "symmetry": "B1g", "area_percent_of_strongest": "<1", "kinetic_energy_and_motion": "Ta 84%"}, {"frequency_cm-1": 90, "symmetry": "B3g", "area_percent_of_strongest": "<1", "kinetic_energy_and_motion": "Sr 57%, Ta 35%"}, {"frequency_cm-1": 101, "symmetry": "Ag", "area_percent_of_strongest": 1, "kinetic_energy_and_motion": "Sr 56%, Ta 36%"}, {"frequency_cm-1": 117, "symmetry": "B1g", "area_percent_of_strongest": 2, "kinetic_energy_and_motion": "Sr 78%, Ta 21%"}, {"frequency_cm-1": 121, "symmetry": "Ag", "area_percent_of_strongest": 9, "kinetic_energy_and_motion": "Sr 74%, Ta 25%"}, {"frequency_cm-1": 139, "symmetry": "B1g", "area_percent_of_strongest": 6, "kinetic_energy_and_motion": "Sr 84%"}, {"frequency_cm-1": 141, "symmetry": "Ag", "area_percent_of_strongest": 5, "kinetic_energy_and_motion": "Sr 47%, Ta 41%"}, {"frequency_cm-1": 143, "symmetry": "B3g", "area_percent_of_strongest": "<1", "kinetic_energy_and_motion": "Sr 61%, O 31%"}, {"frequency_cm-1": 164, "symmetry": "B3g", "area_percent_of_strongest": 1, "kinetic_energy_and_motion": "O 49%, Sr 30%, Ta 21%"}, {"frequency_cm-1": 199, "symmetry": "Ag", "area_percent_of_strongest": 2, "kinetic_energy_and_motion": "Ta 58%, O 23%, Sr 18%"}, {"frequency_cm-1": 209, "symmetry": "B3g", "area_percent_of_strongest": 3, "kinetic_energy_and_motion": "O 74%, Ta 23%"}, {"frequency_cm-1": 239, "symmetry": "B1g", "area_percent_of_strongest": 45, "kinetic_energy_and_motion": "O 93%"}, {"frequency_cm-1": 243, "symmetry": "B3g", "area_percent_of_strongest": "<1", "kinetic_energy_and_motion": "O 86%"}, {"frequency_cm-1": 279, "symmetry": "B2g", "area_percent_of_strongest": 23, "kinetic_energy_and_motion": "O 100%"}, {"frequency_cm-1": 296, "symmetry": "B3g", "area_percent_of_strongest": 10, "kinetic_energy_and_motion": "O 82%"}, {"frequency_cm-1": 322, "symmetry": "Ag", "area_percent_of_strongest": 19, "kinetic_energy_and_motion": "O 95%"}, {"frequency_cm-1": 352, "symmetry": "B1g", "area_percent_of_strongest": 9, "kinetic_energy_and_motion": "O 95%"}, {"frequency_cm-1": 354, "symmetry": "B2g", "area_percent_of_strongest": 11, "kinetic_energy_and_motion": "O 100%"}, {"frequency_cm-1": 357, "symmetry": "Ag", "area_percent_of_strongest": 6, "kinetic_energy_and_motion": "O 88%"}, {"frequency_cm-1": 359, "symmetry": "B3g", "area_percent_of_strongest": "<1", "kinetic_energy_and_motion": "O 69%, Ta 25%"}, {"frequency_cm-1": 427, "symmetry": "Ag", "area_percent_of_strongest": 5, "kinetic_energy_and_motion": "O 95%"}, {"frequency_cm-1": 438, "symmetry": "Ag", "area_percent_of_strongest": 3, "kinetic_energy_and_motion": "O 88%"}, {"frequency_cm-1": 546, "symmetry": "B1g", "area_percent_of_strongest": 2, "kinetic_energy_and_motion": "O 99%; stretches Ta–O"}, {"frequency_cm-1": 575, "symmetry": "B1g", "area_percent_of_strongest": 7, "kinetic_energy_and_motion": "O 99%; stretches Ta–O"}, {"frequency_cm-1": 622, "symmetry": "B3g", "area_percent_of_strongest": 20, "kinetic_energy_and_motion": "O 97%; stretches Ta–O"}, {"frequency_cm-1": 705, "symmetry": "B3g", "area_percent_of_strongest": "<1", "kinetic_energy_and_motion": "O 93%; stretches Ta–O"}, {"frequency_cm-1": 829, "symmetry": "Ag", "area_percent_of_strongest": 100, "kinetic_energy_and_motion": "O 94%; stretches Ta–O"}, {"frequency_cm-1": 869, "symmetry": "Ag", "area_percent_of_strongest": 6, "kinetic_energy_and_motion": "O 98%; stretches Ta–O"}], "optical_modes_by_where_symmetry_allows_them": {"Raman": "10Ag + 8B1g + 2B2g + 10B3g", "infrared": "11B1u + 11B2u + 8B3u", "neither Raman nor infrared": "3Au"}, "mean_electronic_permittivity": 4.12}, "ground_state": {"method": "r²SCAN", "program": "dft", "energy_above_hull_meV_per_atom": 0, "magnetic_order": "none"}, "notes_on_the_results": {"notes": ["In the vibration at 829 cm⁻¹, with the largest move of an atom taken as 0.1 Å, the first-order changes of length include −0.07 to +0.11 Å for Ta–O (1.86 to 2.15 Å long, and changing most at 1.86) and −0.05 to +0.01 Å for Sr–O (2.49 to 2.86 Å long, and changing most at 2.49).", "The lowest frequency is too near zero to tell whether the crystal would distort, since for such a vibration a real one under 26 cm⁻¹ can't be told from an imaginary one.", "An imaginary mode, B1u at 15i cm⁻¹, isn't Raman-active, and so isn't among the lines.", "Its harmonic spectrum, by frozen waves, has a mode of 71i cm⁻¹ at q = (1/2, 1/2, 0), so the crystal may distort at 0 K, and all of this is for the undistorted structure."]}, "run_times": {"this_property": ["r²SCAN DFPT Γ-point phonons, permittivity and Born charges with their ground state (22 atoms, 40 k-points, further k-points of its own for the field's response): 70 s on 16 vCPUs (AMD EPYC).", "r²SCAN DFPT Γ-point phonons with their ground state (22 atoms, 189 k-points): 1.9 min on 16 vCPUs (AMD EPYC).", "r²SCAN DFPT Raman tensors and χ⁽²⁾ with their ground state (22 atoms, 15 k-points, 300-point k-mesh for the density and further k-points of its own for the field's response): 2.4 min on 16 vCPUs (AMD EPYC).", "Together these used 87 vCPU-minutes."]}}